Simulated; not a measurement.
{"formula": "K3Nb3O6(BO3)2", "space_group": "P31m", "property": "relaxed structure and formation energy", "method": {"name": "r²SCAN", "program": "dft", "known_error": "On oxides and halides in our tests, it missed measured formation enthalpies by 0.07 eV per atom and volumes by 1% on average. Its competing phases and elements may have used any of our builds. Put on one zero, their energies agreed within 0.13 meV per atom in nine of ten, but about one magnetic run in fifty ended in another state."}, "notes": ["A learned potential took the relaxation's first steps, and DFT finished it. No distortion of lower symmetry was looked for, except any that an order of spins or orbitals brings, so the crystal may be unstable against one.", "The hull is built from a list of measured and predicted phases of these elements, in the same method. Most of those were relaxed by a learned potential and then loosely by DFT, which in a few left the potential's cell as it was.", "In our tests the cohesive energies of 22 transition metals missed by 0.4 eV per atom on average, and a compound carries its elements' errors in proportion.", "A label such as O1 counts that element's sites, in the structure's order.", "The formation energy is relative to bcc K, bcc Nb, α-rhombohedral B and O₂ molecules.", "The gap in r²SCAN is typically 20 to 30% too narrow, by our tests."], "structure": {"cell": {"a": 8.802, "c": 3.954}, "sites": [["K", "3c", 0.4039, 0, 0], ["Nb", "3c", 0.7538, 0, 0.4809], ["B", "2b", "1/3", "2/3", 0.5172], ["O", "3c", 0.1796, 0, 0.5126], ["O", "3c", 0.7379, 0, 0.0157], ["O", "6d", 0.1879, 0.6847, 0.5177]], "relaxed_in": "r²SCAN", "before_relaxation": {"source": "a calculated one from the Materials Project", "space_group": "P31m", "cell": {"a": 8.859, "c": 3.976}, "sites": [["K", "3c", 0.4033, 0, 0], ["Nb", "3c", 0.7528, 0, 0.4836], ["B", "2b", "1/3", "2/3", 0.5176], ["O", "3c", 0.1806, 0, 0.5126], ["O", "3c", 0.7368, 0, 0.0138], ["O", "6d", 0.188, 0.6833, 0.518]]}}, "values": {"formation_energy_eV_per_atom": -2.748, "energy_above_hull_meV_per_atom": 0, "cohesive_energy_eV_per_atom": 6.16, "band_gap_eV": 2.93, "gap_is_direct": false, "least_direct_gap_eV": 2.94, "density_g_per_cm3": 3.82, "volume_Å3_per_atom": 13.26, "magnetic_order": "none", "dimensions_of_bonding": 3, "is_polar": true, "nearest_neighbours_Å": {"B–O": 1.37, "Nb–O": 1.84, "K–O": 2.76}, "neighbours": {"K": "13 O at 2.76 to 3.20 Å", "Nb": "6 O at 1.84 to 2.12 Å [NbO₆ octahedron, uneven bonds, angles 83 to 97°]", "B": "3 O at 1.37 Å", "O1": "2 Nb at 1.95 Å (149° apart) and 2 K at 2.76 and 2.83 Å", "O2": "2 Nb at 1.84 and 2.12 Å (172° apart) and 3 K (1 at 2.94 and 2 at 3.12 Å)", "O3": "1 B at 1.37 Å, 1 Nb at 2.03 Å (B–O–Nb 170°) and 4 K at 2.90 to 3.20 Å"}, "shortest_distances_of_other_pairs_Å": {"K–B": 3.29, "K–Nb": 3.62, "Nb–Nb": 3.75, "K–K": 3.95}, "lowest_mixture_of_other_formulas": [{"formula": "KNbO3", "space_group": "R3m", "share_of_atoms": 0.646, "formation_energy_eV_per_atom": -2.777, "structure_is_from": "the Materials Project"}, {"formula": "K5B19O31", "space_group": "C2/c", "share_of_atoms": 0.229, "formation_energy_eV_per_atom": -2.596, "structure_is_from": "the Materials Project"}, {"formula": "NbBO4", "space_group": "I4_1/amd", "share_of_atoms": 0.125, "formation_energy_eV_per_atom": -2.798, "structure_is_from": "the Materials Project"}], "energy_above_that_mixture_meV_per_atom": -10}, "measured": ["Measured: volume 13.16 Å³/atom (diffraction)."], "notes_on_the_results": {"notes": ["Through its 6 O, Nb shares corners with 4 Nb (Nb–O–Nb 149 to 172°) and 2 B. Through its 3 O, B shares corners with 3 Nb. That count leaves out K.", "Another structure of this formula, a measured one (COD 8103441) in space group Pmc2_1, is level with the crystal, and has nearly the same volume.", "The relaxed crystal is itself among the listed phases, one from the Materials Project, and the Materials Project or the COD lists a sample in its space group.", "No moments survive from a start with parallel spins.", "The band gap is indirect, from A to Γ. The least direct gap lies at Γ."]}, "run_times": {"relaxation_and_ground_state": ["r²SCAN single point (20 atoms, 54 k-points, spin-polarised): 29 s on 4 vCPUs (AMD EPYC).", "r²SCAN relaxation, 2 runs (20 atoms): 13 s (192 k-points, 2 steps) and 18 s (54 k-points, 8 steps) on 16 vCPUs (AMD EPYC).", "r²SCAN single point with band energies (20 atoms, 54 k-points, bands at 58 k-points): 14 s on 16 vCPUs (AMD EPYC).", "r²SCAN single point with band energies (20 atoms, 54 k-points, bands at 12 k-points): 21 s on 4 vCPUs (AMD EPYC).", "Together these used 15 vCPU-minutes."]}}